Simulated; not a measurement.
{"formula": "C5N2S3Cl3", "space_group": "P2_1/c", "property": "magnetic ground state among collinear orders", "method": {"name": "r²SCAN+rVV10", "program": "dft", "known_error": "On insulators without a U in our tests, it told rightly whether a magnet has a net moment or is an antiferromagnet in 124 of 135, missed measured ordered moments by 0.4 μB on average, and gave an order to 9 of 22 that really have none. Its competing phases and elements may have used any of our builds. Put on one zero, their energies agreed within 0.13 meV per atom in nine of ten, but about one magnetic run in fifty ended in another state."}, "notes": ["The moments are spins alone, and a site's is that within a sphere whose radius is about 0.4 of its atom's shortest bond.", "A label such as C1 counts that element's sites, in the structure's order."], "caution": "Some of these results are doubtful; see the notes after them.", "structure": {"cell": {"a": 3.793, "b": 17.363, "c": 13.494, "beta": 92.59}, "sites": [["C", "4e", 0.0584, 0.1893, 0.4468], ["C", "4e", 0.1263, 0.1148, 0.4097], ["C", "4e", 0.1138, 0.7489, 0.6047], ["C", "4e", 0.1819, 0.6742, 0.5716], ["C", "4e", 0.3587, 0.6296, 0.6458], ["N", "4e", 0.2923, 0.0619, 0.4619], ["N", "4e", 0.4294, 0.6634, 0.7312], ["S", "4e", 0.2171, 0.1987, 0.5701], ["S", "4e", 0.2837, 0.747, 0.2267], ["S", "4e", 0.4123, 0.0861, 0.5757], ["Cl", "4e", 0.0114, 0.5883, 0.2091], ["Cl", "4e", 0.065, 0.6381, 0.4569], ["Cl", "4e", 0.484, 0.5363, 0.627]], "relaxed_in": "r²SCAN+rVV10", "starting_structure": "a measured one from the Crystallography Open Database"}, "values": {"magnetic_order": "antiferromagnetic", "kind_of_order_is_decided_in_this_method": true, "net_moment_μB_per_formula_unit": 0.0, "site_moments_μB": {"C1": [0.1, -0.1], "C2": [0.03, -0.03], "C3": [0.02, -0.02], "C4": [0.04, -0.04], "C5": [0.01, -0.01], "N1": [0.1, -0.1], "N2": [0.05, -0.05], "S1": [0.08, -0.08], "S2": [0.02, -0.02], "S3": [0.07, -0.07], "Cl1": [0.01, -0.01], "Cl2": [0.01, -0.01]}, "list_of_orders": [{"order": "the ground state's order (spins opposed in all of the N1–N1 pairs at 2.86 Å, all at 3.23 Å and all of the C1–S1 pairs at 5.50 Å)", "energy_meV_per_magnetic_atom": -1.2}, {"order": "spins opposed in all of the N1–N1 pairs at 2.86 Å, all at 3.23 Å and half of the C1–S1 pairs at 5.50 Å", "energy_meV_per_magnetic_atom": -1.1}, {"order": "spins opposed in all of the N1–N1 pairs at 2.86 Å, all at 3.23 Å and none of the C1–S1 pairs at 5.50 Å", "energy_meV_per_magnetic_atom": -0.9}, {"order": "parallel spins", "energy_meV_per_magnetic_atom": 0}]}, "ground_state": {"method": "r²SCAN+rVV10", "program": "dft", "energy_above_hull_meV_per_atom": 261}, "notes_on_the_results": {"notes": ["By their coarse meshes of k-points, the list's energies can be several meV off.", "Spins are parallel out to 2.81 Å, and opposed in all of the N1–N1 pairs at 2.83 Å and in all of the N1–S3 pairs at 2.86 Å. Each spin is spread over several atoms or lies between them. The spin density's absolute value adds up to 1.37 μB per formula unit, and the moments within atomic spheres, without their signs, to 0.53. The state that counts as parallel spins has a net moment of 1.00 μB per formula unit, though part of that state's own spin density is opposed, so that its absolute value adds up to 1.40.", "This is the lowest state found from 25 collinear starts. The list's distances and energies, per magnetic atom, are from rougher runs with fewer k-points, on the structure relaxed from parallel spins. With the two compared states relaxed and with the full k-points, this state lies 1.4 meV per magnetic atom below parallel spins. Most of the moment lies outside the spheres of the atoms that count as magnetic, so these energies aren't couplings between those atoms' spins. The list leaves out the starts that lost their opposed spins, or that were compared only on other k-points, and some higher states. The atoms that count as magnetic here are 1/5 of the C, half of the N and 2/3 of the S.", "Where a spin is spread over several atoms, as here, the gap in r²SCAN+rVV10 was typically about half of HSE06's in our tests."]}}